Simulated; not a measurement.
{"subject": "3C-SiC with S on 6.25% of the Si sites (3.0×10²¹ cm⁻³)", "series": ["Dopants on 6.25% of the Si sites of 3C-SiC (3.0×10²¹ cm⁻³)", "S on Si in 3C-SiC"], "host": {"name": "3C-SiC", "space_group": "F-43m", "conventional_vectors_ang": {"a": [4.357, 0.0, 0.0], "b": [0.0, 0.0, 4.357], "c": [0.0, -4.357, 0.0]}, "about": "Its lattice was relaxed beforehand in our DFT code, with r²SCAN.", "conduction_edge_at": "X", "valence_edge_at": "Γ"}, "cell": {"about": "One neutral dopant in a periodic cell with the undoped lattice, so the dopants form an ordered array, all of them substitutional, with no pairs, clusters or compensating defects. It doesn't show whether so much can be dissolved, or how much of it would be active in a real sample. In particular, one neutral dopant can't form a negative DX centre by taking another's electron.", "formula": "Si15C16S", "nearest_dopants_apart_ang": 7.5, "vectors_ang": [[-4.357, 4.357, 4.357], [4.357, -4.357, 4.357], [4.357, 4.357, -4.357]]}, "structure": {"method": "r²SCAN in VASP 6.6.1 (our patched build), on a k-mesh of 4×4×4, shifted off Γ, with our own optimiser. PBEsol first relaxed 6 starts with no symmetry in a cell of 64 atoms: the dopant on its site, with its neighbours moved out or in, with a bond broken in either of two ways, and shaken. r²SCAN then relaxed the lowest few there, each with the symmetry that it nearly had, and the best once more with no symmetry and a bond stretched. The lowest, and up to three others that might be lower at this concentration, were then relaxed in this cell. A form with less symmetry is taken only if it's lower by about 0.03 eV. In r²SCAN, a dopant whose valence differs from the replaced atom's began with a moment, and unless one is given lost it, or was lower without it. A hybrid's own relaxation, which wasn't run, might trap a carrier that this leaves free.", "known_error": "The search can miss a lower form for a dopant with two or more spare electrons. ", "site": "Si site, beside 4 C", "point_group": "3m", "keeps_the_site's_symmetry": false, "dopant's_move_ang": 0.55, "bonds_ang": ["C 1.808", "C 1.808", "C 1.808", "C 2.543"], "the_replaced_atom's_bonds_ang": ["C 1.887", "C 1.887", "C 1.887", "C 1.887"], "atoms_near_the_dopant_ang": ["S 0.000 0.000 0.000", "C 0.802 -1.409 -0.802", "C -1.409 0.802 -0.802", "C 0.802 0.802 1.409", "C -1.468 -1.468 1.468", "Si -0.278 1.881 -1.881", "Si 1.881 1.881 0.278", "Si 1.881 -0.278 -1.881", "Si 1.864 -0.345 2.511", "Si -0.345 1.865 2.511", "Si -2.511 1.865 0.345", "Si -0.345 -2.511 -1.865", "Si 1.865 -2.511 0.345", "Si -2.511 -0.345 -1.865", "C 0.763 0.763 -2.974", "C 2.974 0.763 -0.763", "C 0.763 2.974 -0.763", "Si -0.341 -2.479 2.479", "Si -2.479 -0.341 2.479", "Si -2.479 -2.479 0.341", "C 2.952 -1.401 1.402", "C -1.402 2.952 1.402", "C -1.401 -1.401 -2.952"], "other_forms": [{"energy_over_it_eV": 0.3, "site": "Si site, beside 4 C", "point_group": "-43m", "keeps_the_site's_symmetry": true, "dopant's_move_ang": 0.0, "bonds_ang": ["C 1.828", "C 1.828", "C 1.828", "C 1.828"]}], "notes": ["Another site or form lies close, and the other methods might prefer it."]}, "lattice_strain": {"method": "r²SCAN in VASP 6.6.1 (our patched build): the doped cell's stress, less the undoped cell's and corrected for the plane waves' cutoff and the forces left on its atoms, over the host's stiffness. This is the strain that would free the cell, to first order, averaged over the dopant's orientations. It includes the free carriers' own effect. The bands below are at the undoped lattice, and the gap's further change is the undoped host's under this strain, in r²SCAN.", "known_error": "Against measured lattices, for 17 dopants in Si, Ge, diamond, GaAs, GaSb and two oxides, the median error in the strain over the dopants' density was 0.25 Å³, or 9%, with every sign right, which passed our check. In those oxides, Nb's in SrTiO₃ was 1% too large, and Sn's in In₂O₃ 37% too small. It has no layered host.", "mean_linear_strain_percent": 0.194, "linear_strain_over_the_dopants'_density_ang3": 0.64, "gap's_further_change_eV": 0.004}, "bands": {"method": "Each method is a self-consistent run in VASP 6.6.1 (our patched build) on the structure above, with a Gaussian smearing of 0.08 eV and no spin–orbit coupling. Our own script unfolds its orbitals by projecting them on the host's Bloch states. A doped cell's band edge is where most of the weight of the host's edge state has gone, so the dopant's own states may lie in the gap beyond it. Where the dopant splits degenerate states, an edge or valley is the mean of those that fold onto one k-point of the cell. Changes are from the same cell with no dopant, and an edge's own shift is against the mean potential at the cores of the host's atoms beyond the dopant's neighbours. A share on an atom is that of the weight within all the atoms' spheres. Carriers count as free where over half of their orbital (or 35%, if that gives a whole number of them) lies on the host's few states nearest the edge, or nearly all on its nearest dozen, and the edge itself holds some. Two filled orbitals that share one such state evenly count as one. The plane waves reach 430 eV, with the PAW files C_GW, S_GW and Si_GW. Levels are from the doped cell's valence edge, and their ranges are over the k-points that were run. The dopant's own are the states with over a quarter of their weight on it, within the energies that were looked at. For these levels, an edge that isn't well defined is taken as the undoped cell's, aligned by the potential at the cores, or, in a cell with no free carriers or partly filled band, as its lowest empty level, if that is higher.", "known_error": "Which of a dopant's carriers are bound, and its own levels, weren't checked against measurements, and one dopant in a cell can't be a mixture of charge states. Mo on 6.25% of In₂O₃'s In sites has no free electrons here in HSE06, though measured Mo-doped films have 2 to 5×10²⁰ cm⁻³. In our tests on F in ZnO and Al in Si, a cutoff of 620 eV with finer grids moved the meta-GGAs' change of gap, Fermi level and mass by at most 1%. For Al in 54 atoms of Si, a finer k-mesh moved HSE06's by 3%, 1% and under 1%. The array's shape matters. For 147 dopants in two shapes of cell, scaled to one concentration, r²SCAN's change of gap differed by a median of 0.012 eV (28% of it), and for one in ten by over 0.04 eV, or more than its own size.", "HSE06, a screened hybrid": {"k_mesh": "3×3×3, through Γ", "spin": "It was run without spin.", "outcome": "It gives no free carriers.", "undoped_gap_eV": 2.223, "conduction_edge": {"note": "It isn't well defined, since the dopant spreads its weight over levels that lie well apart.", "split_between": [{"shift_eV": -2.17, "weight_percent": 7}, {"shift_eV": -1.266, "weight_percent": 8}, {"shift_eV": 0.091, "weight_percent": 65}, {"shift_eV": 2.126, "weight_percent": 8}]}, "valence_edge": {"shift_eV": -0.094, "weight_kept_percent": 83, "on_the_dopant_percent": 3.6, "split_between": [{"shift_eV": -0.143, "weight_percent": 62}, {"shift_eV": 0.053, "weight_percent": 21}, {"shift_eV": 0.958, "weight_percent": 8}]}, "gap_between_the_cell's_filled_and_empty_bands_at_the_k_points_run_eV": 0.874, "impurity_bands_in_the_gap": [{"mean_eV": 1.45, "range_eV": [1.05, 1.53], "filled_percent": 100, "on_the_dopant_percent": 24, "on_its_neighbours_percent": 39, "can_hold_electrons": 2}], "energies_looked_at_eV": [-1.2, 5.9]}, "r²SCAN, a meta-GGA": {"k_mesh": "6×6×6, shifted off Γ", "spin": "It was run without spin.", "outcome": "It gives no free carriers.", "undoped_gap_eV": 1.72, "conduction_edge": {"note": "It isn't well defined, since the dopant spreads its weight over levels that lie well apart.", "split_between": [{"shift_eV": -1.669, "weight_percent": 8}, {"shift_eV": -0.888, "weight_percent": 8}, {"shift_eV": 0.082, "weight_percent": 65}, {"shift_eV": 2.054, "weight_percent": 8}]}, "valence_edge": {"shift_eV": -0.095, "weight_kept_percent": 82, "on_the_dopant_percent": 3.4, "split_between": [{"shift_eV": -0.142, "weight_percent": 62}, {"shift_eV": 0.051, "weight_percent": 20}, {"shift_eV": 0.832, "weight_percent": 9}]}, "gap_between_the_cell's_filled_and_empty_bands_at_the_k_points_run_eV": 0.404, "impurity_bands_in_the_gap": [{"mean_eV": 1.33, "range_eV": [0.93, 1.49], "filled_percent": 100, "on_the_dopant_percent": 24, "on_its_neighbours_percent": 39, "can_hold_electrons": 2}], "energies_looked_at_eV": [-1.0, 5.4]}, "TASK, a meta-GGA made for band gaps": {"k_mesh": "6×6×6, shifted off Γ", "spin": "It was run without spin.", "outcome": "It gives no free carriers.", "undoped_gap_eV": 1.99, "conduction_edge": {"note": "It isn't well defined, since the dopant spreads its weight over levels that lie well apart.", "split_between": [{"shift_eV": -1.914, "weight_percent": 8}, {"shift_eV": -1.129, "weight_percent": 7}, {"shift_eV": 0.095, "weight_percent": 65}, {"shift_eV": 2.192, "weight_percent": 9}]}, "valence_edge": {"shift_eV": -0.088, "weight_kept_percent": 82, "on_the_dopant_percent": 3.5, "split_between": [{"shift_eV": -0.141, "weight_percent": 62}, {"shift_eV": 0.076, "weight_percent": 20}, {"shift_eV": 0.861, "weight_percent": 9}]}, "gap_between_the_cell's_filled_and_empty_bands_at_the_k_points_run_eV": 0.605, "impurity_bands_in_the_gap": [{"mean_eV": 1.39, "range_eV": [0.95, 1.57], "filled_percent": 100, "on_the_dopant_percent": 25, "on_its_neighbours_percent": 38, "can_hold_electrons": 2}], "energies_looked_at_eV": [-1.0, 5.7]}, "LAK, a meta-GGA made for gaps and bonding": {"k_mesh": "6×6×6, shifted off Γ", "spin": "It was run without spin.", "outcome": "It gives no free carriers.", "undoped_gap_eV": 2.134, "conduction_edge": {"note": "It isn't well defined, since the dopant spreads its weight over levels that lie well apart.", "split_between": [{"shift_eV": -1.167, "weight_percent": 8}, {"shift_eV": 0.081, "weight_percent": 65}, {"shift_eV": 1.986, "weight_percent": 9}]}, "valence_edge": {"shift_eV": -0.076, "weight_kept_percent": 83, "on_the_dopant_percent": 3.7, "split_between": [{"shift_eV": -0.137, "weight_percent": 62}, {"shift_eV": 0.107, "weight_percent": 21}, {"shift_eV": 0.967, "weight_percent": 7}]}, "gap_between_the_cell's_filled_and_empty_bands_at_the_k_points_run_eV": 0.705, "impurity_bands_in_the_gap": [{"mean_eV": 1.43, "range_eV": [1.04, 1.59], "filled_percent": 100, "on_the_dopant_percent": 24, "on_its_neighbours_percent": 40, "can_hold_electrons": 2}], "dopant's_own_levels": [{"shell": "s", "lies": "in the conduction band", "mean_eV": 3.07, "range_eV": [2.75, 3.27], "filled_percent": 0, "on_the_dopant_percent": 29}], "energies_looked_at_eV": [-1.2, 5.8]}, "agreement": "The methods agree on the number of free carriers."}, "run_times": ["PBEsol relaxation of a doped cell in VASP, 6 runs (64 atoms): 177 to 295 s each on 8 vCPUs (AMD EPYC).", "r²SCAN relaxation of a doped cell in VASP, 4 runs (64 atoms): 372 to 1,383 s each on 16 vCPUs (AMD EPYC, Intel Xeon).", "r²SCAN relaxation of a doped cell in VASP, 2 runs (32 atoms): 167 to 256 s each on 8 vCPUs (AMD EPYC).", "r²SCAN bands of the doped cell in VASP (32 atoms): 363 s on 8 vCPUs (AMD EPYC).", "r²SCAN stress of the doped cell in VASP (32 atoms): 654 s on 8 vCPUs (AMD EPYC).", "r²SCAN stress of the undoped cell in VASP (32 atoms): 257 s on 8 vCPUs (AMD EPYC).", "r²SCAN bands of the undoped cell in VASP (32 atoms): 164 s on 16 vCPUs (AMD EPYC).", "TASK bands of the doped cell in VASP (32 atoms): 454 s on 8 vCPUs (AMD EPYC).", "TASK bands of the undoped cell in VASP (32 atoms): 177 s on 16 vCPUs (AMD EPYC).", "LAK bands of the doped cell in VASP (32 atoms): 302 s on 8 vCPUs (AMD EPYC).", "LAK bands of the undoped cell in VASP (32 atoms): 144 s on 16 vCPUs (AMD EPYC).", "HSE06 bands of the doped cell in VASP (32 atoms): 771 s on 32 vCPUs (AMD EPYC).", "HSE06 bands of the undoped cell in VASP (32 atoms): 540 s on 32 vCPUs (Intel Xeon)."]}